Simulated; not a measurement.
{"formula": "Sr2InBiN", "space_group": "P4/mmm", "property": "Bader charges", "method": {"name": "r²SCAN+rVV10, with Bader's analysis of the density", "program": "our DFT code", "known_error": "In our tests on over 100 crystals, our DFT code's and VASP's mean charges of an element differed by 0.01 e in the median, and by about 0.3 e at most, in perchlorates, where our DFT code's match a calculation with all the electrons."}, "notes": ["A Bader charge is not an oxidation state: in a salt it's usually smaller, and in an alloy it also counts how the atoms share the space.", "Our own script averages the atoms' charges, and gives any maximum of the density on a bond between two like atoms of a non-metal or metalloid to those atoms.", "Electrons between the atoms, as in an electride, count as an atom's unless the density has a maximum there.", "The values leave out spin–orbit coupling."], "values": {"mean_charges_e": {"Sr": 1.4, "In": 0.45, "Bi": -1.59, "N": -1.65}, "mean_basin_volumes_Å3": {"Sr": 19.1, "In": 25.9, "Bi": 48.0, "N": 17.0}}, "structure": {"cell": {"a": 5.272, "c": 4.648}, "sites": [["Sr", "2e", 0, 0.5, 0.5], ["In", "1a", 0, 0, 0], ["Bi", "1c", 0.5, 0.5, 0], ["N", "1b", 0, 0, 0.5]], "relaxed_in": "r²SCAN+rVV10", "starting_structure": "a calculated one from the Alexandria database"}, "ground_state": {"method": "r²SCAN+rVV10", "program": "our DFT code", "energy_above_hull_meV_per_atom": 91, "magnetic_order": "none"}, "run_times": {"this_property": ["Our DFT code, r²SCAN+rVV10 single point with Bader charges (5 atoms, 686 k-points): 20 s on 4 vCPUs (Intel Xeon)."]}}